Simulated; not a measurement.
{"formula": "La2Pd5Ga3", "space_group": "Ibam", "property": "Bader charges", "method": {"name": "r²SCAN, with Bader's analysis of the density", "program": "our DFT code", "known_error": "In our tests on over 100 crystals, our DFT code's and VASP's mean charges of an element differed by 0.01 e in the median, and by about 0.3 e at most, in perchlorates, where our DFT code's match a calculation with all the electrons."}, "notes": ["Sites are numbered by element in the order of the structure's list, and are given only where an element's atoms differ by 0.05 e or more.", "A Bader charge is not an oxidation state: in a salt it's usually smaller, and in an alloy it also counts how the atoms share the space.", "Our own script averages the atoms' charges, and gives any maximum of the density on a bond between two like atoms of a non-metal or metalloid to those atoms.", "Electrons between the atoms, as in an electride, count as an atom's unless the density has a maximum there."], "structure": {"cell": {"a": 10.822, "b": 11.989, "c": 5.97}, "sites": [["La", "8j", 0.228, 0.1338, 0], ["Pd", "4a", 0, 0, 0.25], ["Pd", "8g", 0, 0.2838, 0.25], ["Pd", "8j", 0.1733, 0.4026, 0], ["Ga", "4b", 0.5, 0, 0.25], ["Ga", "8j", 0.0997, 0.8578, 0]], "relaxed_in": "r²SCAN", "starting_structure": "a calculated one from the Alexandria database"}, "values": {"mean_charges_e": {"La": 1.61, "Pd": -0.78, "Ga": 0.22}, "charges_of_unlike_sites_e": {"Pd1": -0.81, "Pd2": -0.66, "Pd3": -0.88, "Ga1": 0.3, "Ga2": 0.19}, "mean_basin_volumes_Å3": {"La": 21.5, "Pd": 21.0, "Ga": 15.3}}, "ground_state": {"method": "r²SCAN", "program": "our DFT code", "energy_above_hull_meV_per_atom": 21, "magnetic_order": "none"}, "run_times": {"this_property": ["Our DFT code, r²SCAN single point with Bader charges (20 atoms, 288 k-points): 39 s on 16 vCPUs (Intel Xeon)."]}}